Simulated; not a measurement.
{"formula": "C11H11NO3S", "space_group": "P-1", "property": "spin–orbit splittings at the band edges", "method": {"name": "r²SCAN with spin–orbit coupling", "program": "dft", "known_error": "In our tests on 11 semiconductors with no atom heavier than tellurium, r²SCAN's split-off energies were typically 5% under the measured ones (in Carrier and Wei, arXiv:cond-mat/0403409), while its gaps are usually too narrow, and its spin splittings have had only one test against measurement (Sakano et al., arXiv:1205.3005)."}, "notes": ["The bands, and so the gap, were made self-consistent with spin–orbit coupling, with no atom moved.", "The crystal has an inversion, which with time reversal keeps every level twofold, so no band's spins are split.", "Coordinates of k are in the reciprocal axes of the conventional cell.", "The remaining notes are on the crystal's structure and ground state.", "In a crystal of molecules, the gap in r²SCAN+rVV10 was typically 35 to 45% narrower than by G₀W₀ in our tests."], "values": {"r²SCAN_gap_without_the_coupling_eV": 3.75, "r²SCAN_gap_with_the_coupling_eV": 3.75, "valence_top_at": "near k = (0.5, 0, 0.17)", "conduction_bottom_at": "near k = (0.23, −0.21, 0.48)", "valence_spin_splitting_meV": 0, "valence_spin_splitting_coefficient_α_eV_Å": 0, "conduction_spin_splitting_meV": 0, "conduction_spin_splitting_coefficient_α_eV_Å": 0}, "structure": {"cell": {"a": 7.151, "b": 7.211, "c": 10.277, "alpha": 84.33, "beta": 84.67, "gamma": 70.12}, "sites": [["C", "2i", 0.0445, 0.1792, 0.0911], ["C", "2i", 0.0559, 0.3042, 0.8277], ["C", "2i", 0.1243, 0.6335, 0.0984], ["C", "2i", 0.1286, 0.697, 0.9667], ["C", "2i", 0.1701, 0.0011, 0.3035], ["C", "2i", 0.1814, 0.7963, 0.7266], ["C", "2i", 0.1839, 0.2662, 0.4423], ["C", "2i", 0.2246, 0.1173, 0.0168], ["C", "2i", 0.2282, 0.181, 0.8847], ["C", "2i", 0.2995, 0.111, 0.346], ["C", "2i", 0.3129, 0.3783, 0.4753], ["H", "2i", 0.0631, 0.3515, 0.7247], ["H", "2i", 0.0513, 0.3691, 0.3976], ["H", "2i", 0.1002, 0.9426, 0.3889], ["H", "2i", 0.1396, 0.1928, 0.5316], ["H", "2i", 0.258, 0.5387, 0.1433], ["H", "2i", 0.259, 0.8765, 0.2471], ["H", "2i", 0.358, 0.0195, 0.0607], ["H", "2i", 0.3662, 0.135, 0.8241], ["H", "2i", 0.357, 0.1825, 0.2603], ["H", "2i", 0.4272, 0.0028, 0.3922], ["H", "2i", 0.4439, 0.5618, 0.4019], ["O", "2i", 0.2425, 0.8253, 0.6145], ["O", "2i", 0.3392, 0.5045, 0.3805], ["O", "2i", 0.3902, 0.3497, 0.5809], ["N", "2i", 0.0119, 0.1285, 0.2228], ["S", "2i", 0.3319, 0.6462, 0.853]], "relaxed_in": "r²SCAN+rVV10", "starting_structure": "a measured one from the Crystallography Open Database"}, "ground_state": {"method": "r²SCAN+rVV10", "program": "dft", "energy_above_hull_meV_per_atom": 155, "magnetic_order": "none"}, "notes_on_the_results": {"notes": ["Without the coupling, neither edge is a threefold level that lies clear of the other bands, so no split-off energy is given.", "The remaining notes are on the crystal's structure and ground state.", "Its volume ends 7% smaller than in the measured structure from which it began. The calculation leaves out thermal and zero-point expansion."]}, "run_times": {"this_property": ["r²SCAN single point, 2 runs (54 atoms): 8 s (24 k-points) and 19 s (90 k-points) on 16 vCPUs (AMD EPYC).", "r²SCAN single point with band energies, 4 runs (54 atoms, 24 k-points): from 9 s (bands at 15 k-points) to 24 s (bands at 111 k-points) on 16 vCPUs (AMD EPYC), summing to 63 s.", "r²SCAN+SOC single point with band energies (54 atoms, 24 k-points, with a search for the band edges over many further k-points): 23 s on 16 vCPUs (AMD EPYC).", "Together these used 30 vCPU-minutes."]}}